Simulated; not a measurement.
{"formula": "NaCuRhF6", "space_group": "P4_2nm", "property": "altermagnetism and spin splitting", "method": {"name": "r²SCAN+U (U = 3 eV on Cu)", "program": "dft", "known_error": "Its classing of a given order agreed with a second analysis for all 137 antiferromagnets in our tests, so it is as sure as the calculated order and structure."}, "notes": ["These values belong to the calculated collinear order, which may well not be the real one, and another order would have others.", "In the calculated order, spins are opposed in half of the Cu–Cu pairs at 4.76 Å and in half at 5.88 Å. The real crystal's pattern can be another.", "The remaining notes are on the crystal's structure and ground state.", "In our tests on five chlorides and bromides, the gap in r²SCAN with a U was up to 1.5 eV too narrow. We have tested no fluoride, whose gap may be several eV too narrow.", "r²SCAN+U can choose the wrong magnetic order, or give one to a crystal that really has none.", "Where Cu is beyond divalent, the gap and the moments can be false: r²SCAN with a U gave both to LaCuO₃, whose films are paramagnetic metals (Wang et al., arXiv:2504.07369, 2025)."], "structure": {"cell": {"a": 4.756, "c": 9.65}, "sites": [["Na", "2a", 0, 0, 0], ["Cu", "2a", 0, 0, 0.3297], ["Rh", "2a", 0, 0, 0.6704], ["F", "4c", 0.1815, 0.1815, 0.5116], ["F", "4c", 0.2106, 0.2106, 0.8231], ["F", "4c", 0.2072, 0.2072, 0.1749]], "relaxed_in": "r²SCAN+U (U = 3 eV on Cu)", "starting_structure": "a calculated one from the Alexandria database"}, "values": {"is_altermagnet": false, "largest_spin_moment_within_a_sphere_μB": 0.81, "best_other_order_less_best_altermagnet_meV_per_magnetic_atom": -0.8}, "ground_state": {"method": "r²SCAN+U", "program": "dft", "energy_above_hull_meV_per_atom": 23, "magnetic_order": "antiferromagnetic"}, "notes_on_the_results": {"notes": ["It isn't an altermagnet, since a translation takes one spin's atoms to the other's, which makes the two spins' bands the same at every k-point. Of the orders that were searched, the best altermagnet lies 0.8 meV per Cu higher."]}}